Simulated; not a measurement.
{"formula": "Mg5Au3", "space_group": "I4/mcm", "property": "Mössbauer parameters", "of": {"nucleus": "197Au"}, "method": {"name": "r²SCAN", "program": "dft", "known_error": "Those of linear gold(I) were 11 to 38% too small, and those of square-planar gold(III) up to 1.9 mm/s off, most of all where the measured one is near zero."}, "notes": ["Spin–orbit coupling is left out, which can move the gradients at and beside Au. In our tests it moved some heavy elements' by next to nothing, and Bi's in Bi₂Se₃ by over half.", "The line was fitted to shifts from −1.47 to +2.45 mm/s, so one outside that range may be further off."], "caution": "Some of these results are doubtful; see the notes after them.", "values": {"sites": {"Au1": {"isomer_shift_mm_per_s": null, "quadrupole_splitting_mm_per_s": 1.01, "Vzz_1e21_V_per_m2": 9.55, "asymmetry": 0, "Vzz_axis": "along c (towards a neighbouring Mg)"}, "Au2": {"isomer_shift_mm_per_s": null, "quadrupole_splitting_mm_per_s": -1.47, "Vzz_1e21_V_per_m2": -13.5, "asymmetry": 0.35, "Vzz_axis": "at right angles to c (towards a neighbouring Au)"}}}, "structure": {"cell": {"a": 7.045, "c": 12.446}, "sites": [["Mg", "4c", 0, 0, 0], ["Mg", "16l", 0.164, 0.664, 0.1513], ["Au", "4a", 0, 0, 0.25], ["Au", "8h", 0.3607, 0.8607, 0]], "relaxed_in": "r²SCAN", "starting_structure": "a guess, made by putting other elements into another crystal's structure, and relaxing or resizing it with learned potentials"}, "ground_state": {"method": "r²SCAN", "program": "dft", "energy_above_hull_meV_per_atom": 40, "magnetic_order": "none"}, "notes_on_the_results": {"notes": ["The parameters are for atoms at rest. Velocities are for the γ ray of 77.3 keV. The splitting has the sign of eQVzz, for the ground level's tabulated quadrupole moment Q of +547 mb (Stone, IAEA, INDC(NDS)-0833, 2021). A site's number counts its element's sites in the structure's order.", "At Au1 the isomer shift comes out as +5.37 mm/s.", "At Au2 the isomer shift comes out as +6.36 mm/s.", "At Au2, a coarser mesh of k-points changes the quadrupole splitting by 0.10 mm/s.", "By Löwdin's projections in the DFT code, Au1's d orbitals hold 9.84 electrons, and dxy + dx²−y² − (dxz + dyz)/2 − dz² is −0.01, with z along the axis of Vzz; Au2's d orbitals hold 9.85 electrons, and dxy + dx²−y² − (dxz + dyz)/2 − dz² is +0.01, with z along the axis of Vzz. These counts move charge from anions to cations, so they compare only between sites with like neighbours, and to about 0.03 electron. A positive imbalance makes Vzz more positive, but uneven p orbitals, which aren't counted, often outweigh it.", "The isomer shift is against a source in Pt, from the density at the nucleus by a straight line that is fitted to the measured shifts of 12 sites. It misses those by nearly a fifth of their range, so the shift isn't given as a value.", "The remaining notes are on the crystal's structure and ground state.", "The crystal lies 40 meV per atom above another structure of this formula, one from Alexandria in space group I4/mcm too but with its atoms arranged differently."]}, "run_times": {"this_property": ["r²SCAN single point with electric field gradients (16 atoms, 600 k-points): 32 s on 4 vCPUs (Intel Xeon).", "r²SCAN single point with electric field gradients on a coarser k-mesh as a check (16 atoms, 288 k-points): 53 s on 4 vCPUs (Intel Xeon).", "r²SCAN single point (16 atoms, 288 k-points): 30 s on 4 vCPUs (Intel Xeon).", "Together these used 7.7 vCPU-minutes."]}}